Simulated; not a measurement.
{"formula": "Li3PaHf2Se6", "space_group": "C2/m", "property": "magnetic ground state among collinear orders", "method": {"name": "r²SCAN", "program": "dft", "known_error": "On compounds of Ce, Yb and the actinides in our tests, it told rightly whether a magnet has a net moment or is an antiferromagnet in 29 of 41, and gave moments to 30 of 43 that have no magnetic order. Its competing phases and elements may have used any of our builds. Put on one zero, their energies agreed within 0.13 meV per atom in nine of ten, but about one magnetic run in fifty ended in another state."}, "notes": ["The moments are spins alone, and a site's is that within a sphere whose radius is about 0.4 of its atom's shortest bond.", "The values with spin–orbit coupling rest on a further run, with no atom moved and the spins started along c. All the others leave it out.", "Few compounds of Pa have been made, so a missing competing phase is likelier than usual.", "A partly filled 5f shell has several states in r²SCAN, and a calculation can end in one that is up to 0.1 eV per atom above the lowest, with another gap and another ranking of the magnetic orders. In our tests, r²SCAN's volumes for metals with moments on uranium, plutonium or americium ran from 6% too small to 15% too large.", "The fillings of the 5f orbitals in these states weren't compared, so some of the difference between them may not be a coupling of the spins.", "DFT can miss strong correlation in the 5f bands of protactinium, so the real states at the Fermi level may be quite different.", "r²SCAN can give a metal moments that are too large, or that the real one lacks, and can choose the wrong order."], "caution": "Some of these results are doubtful; see the notes after them.", "values": {"magnetic_order": "antiferromagnetic", "kind_of_order_is_decided_in_this_method": true, "net_moment_μB_per_formula_unit": 0.0, "site_moments_μB": {"Pa": [1.01, -1.01], "Hf": [0.36, -0.36]}, "with_spin_orbit": {"sizes_of_spin_moments_μB": {"Pa": 0.88, "Hf": 0.34}}, "without_it_on_the_same_k_points": {"sizes_of_spin_moments_μB": {"Pa": 1.01, "Hf": 0.36}}, "list_of_orders": [{"order": "spins opposed in 2/3 of the Pa–Pa pairs at 6.62 Å and all at 6.99 Å (0.1 μB on Hf)", "energy_meV_per_magnetic_atom": -4.4}, {"order": "spins opposed in 2/3 of the Pa–Pa pairs at 6.62 Å and none at 6.99 Å (0.1 μB on Hf)", "energy_meV_per_magnetic_atom": -0.5}, {"order": "parallel spins (0.2 μB on Hf)", "energy_meV_per_magnetic_atom": 0}, {"order": "the ground state's order (spins opposed in 1/3 of the Hf–Pa pairs at 3.82 Å, 2/3 of the Pa–Pa pairs at 6.62 Å, none of the Hf–Pa pairs at 6.99 Å and none of the Pa–Pa pairs at 6.99 Å)", "energy_meV_per_magnetic_atom": 1.9}]}, "structure": {"cell": {"a": 6.629, "b": 11.482, "c": 7.008, "beta": 108.24}, "sites": [["Li", "2a", 0, 0, 0], ["Li", "4g", 0, 0.3315, 0], ["Pa", "2d", 0, 0.5, 0.5], ["Hf", "4h", 0, 0.1552, 0.5], ["Se", "4i", 0.2414, 0, 0.7622], ["Se", "8j", 0.2445, 0.1764, 0.2529]], "relaxed_in": "r²SCAN", "starting_structure": "a calculated one from the Alexandria database"}, "ground_state": {"method": "r²SCAN", "program": "dft", "energy_above_hull_meV_per_atom": 49}, "notes_on_the_results": {"notes": ["By their coarse meshes of k-points, the list's energies can be several meV off.", "The moments on protactinium are the spins alone, without the orbital moment, which opposes the spin and is usually as large or larger. The real moments on protactinium, and their order, may be quite different, and in many such metals they vanish.", "Spins are opposed in 2/3 of the Pa–Pa pairs at 6.63 Å and in none at 7.01 Å. The spins form alternating (010) layers, 5.7 Å apart.", "This is the lowest state found from seven collinear starts. The list's distances and energies, per Pa, are from rougher runs with fewer k-points, on the structure relaxed from parallel spins. With the two compared states relaxed and with the full k-points, this state lies 21 meV per Pa below parallel spins. The order that is lowest in the list ends 8.9 meV per Pa above this one. The list leaves out further states, from +4.7 up.", "This order ends lower than in the list, after a relaxation that shifts atoms by up to 0.12 Å."]}}